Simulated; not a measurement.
{"formula": "Ca3Zn4Ga2", "space_group": "C2/m", "property": "Bader charges", "method": {"name": "r²SCAN, with Bader's analysis of the density", "program": "our DFT code", "known_error": "In our tests on over 100 crystals, our DFT code's and VASP's mean charges of an element differed by 0.01 e in the median, and by about 0.3 e at most, in perchlorates, where our DFT code's match a calculation with all the electrons."}, "notes": ["Sites are numbered by element in the order of the structure's list, and are given only where an element's atoms differ by 0.05 e or more.", "A Bader charge is not an oxidation state: in a salt it's usually smaller, and in an alloy it also counts how the atoms share the space.", "Our own script averages the atoms' charges, and gives any maximum of the density on a bond between two like atoms of a non-metal or metalloid to those atoms.", "Electrons between the atoms, as in an electride, count as an atom's unless the density has a maximum there."], "values": {"mean_charges_e": {"Ca": 1.34, "Zn": -0.6, "Ga": -0.8}, "charges_of_unlike_sites_e": {"Zn1": -0.69, "Zn2": -0.52}, "mean_basin_volumes_Å3": {"Ca": 15.5, "Zn": 23.5, "Ga": 26.2}}, "structure": {"cell": {"a": 10.785, "b": 4.361, "c": 8.609, "beta": 107.76}, "sites": [["Ca", "2a", 0, 0, 0], ["Ca", "4i", 0.3861, 0, 0.6301], ["Zn", "4i", 0.0894, 0, 0.6345], ["Zn", "4i", 0.2828, 0, 0.9318], ["Ga", "4i", 0.2938, 0, 0.2428]], "relaxed_in": "r²SCAN", "starting_structure": "a calculated one from the Alexandria database"}, "ground_state": {"method": "r²SCAN", "program": "our DFT code", "energy_above_hull_meV_per_atom": 81, "magnetic_order": "none"}, "notes_on_the_results": {"notes": ["The remaining notes are on the crystal's structure and ground state.", "Another structure of this formula, one from Alexandria in space group C2/m too but with its atoms arranged differently, lies 59 meV per atom below the crystal."]}, "run_times": {"this_property": ["Our DFT code, r²SCAN single point with Bader charges (9 atoms, 480 k-points): 16 s on 16 vCPUs (Intel Xeon)."]}}